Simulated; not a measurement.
{"formula": "SrMoO4", "space_group": "P2_1/c", "property": "point defect", "of": {"defect": "Mo vacancy"}, "method": {"name": "r²SCAN supercell at one k-point, searched from several starting structures in PBEsol, corrected for its size, and set against HSE06's band edges", "program": "VASP 6.6.1, with our DFT code for the band edges and the permittivity, and pydefect 0.10.1 for the correction"}, "notes": ["Charges from +2 to −6 were calculated, in a supercell of 72 atoms whose images lie 10.3 Å apart. There, at one mean-value k-point, away from Γ, VASP relaxed 69 defect structures with PBEsol, and then, with r²SCAN, the best at each charge that the defect held. A relaxation stops, often at its first step in the second functional, once it is predicted to gain under 4 meV more in the first or 8 meV in the second, and that gain is counted. One that runs out of steps may have up to 50 meV left. The size correction (after Kumagai and Oba) uses a static permittivity of 7.6 to 11.5 by axis.", "Only the nearest neighbours are listed, so longer bonds may be left out.", "The remaining notes are on the crystal's structure and ground state.", "In a wide-gap oxide of Ti, V, Nb, Ta, Mo or W, the gap in r²SCAN is typically 0 to 15% below the measured edge of absorption, by our tests."], "caution": "Some of these results are doubtful; see the notes after them.", "structure": {"cell": {"a": 7.088, "b": 7.521, "c": 8.726, "beta": 126.66}, "sites": [["Sr", "4e", 0.1727, 0.1522, 0.2731], ["Mo", "4e", 0.3152, 0.6653, 0.1965], ["O", "4e", 0.1239, 0.6498, 0.6116], ["O", "4e", 0.1845, 0.0025, 0.7486], ["O", "4e", 0.3373, 0.6043, 0.0128], ["O", "4e", 0.392, 0.2188, 0.113]], "relaxed_in": "r²SCAN", "starting_structure": "a guess, made by putting other elements into another crystal's structure, and relaxing or resizing it with learned potentials"}, "values": {"stable_charges": null, "transition_levels": null, "formation_energy_with_fermi_level_at_valence_band_top_eV": null, "formation_energy_with_fermi_level_in_mid_gap_eV": null}, "ground_state": {"method": "r²SCAN", "program": "our DFT code", "energy_above_hull_meV_per_atom": 53, "magnetic_order": "none"}, "notes_on_the_results": {"notes": ["The band edges are HSE06's, by our DFT code, 5.7 eV apart. Aligned by the mean electrostatic potential, HSE06's valence-band top lies 0.71 eV below r²SCAN's, and its conduction-band bottom 0.40 eV above r²SCAN's, whose gap is 4.64 eV with the supercell's settings. Unless it is said below, a deep level stays put while those edges move, so its depth changes by that edge's shift.", "The defect's levels aren't settled, since at a charge of −2, −4 and −6 the whole cell rearranged. Started from the same rearrangement, the perfect supercell gains nothing that matters in PBEsol, so the rearrangement is the defect's own, and reaches too far for this cell.", "The study goes on without counting those runs of the defect, so none of the numbers below is settled. That leaves no calculated state at a charge of −6, though one there may be stable. It may lie far lower, so any formation energy below may be far too high, and any charge beyond those that were calculated is a guess. As the Fermi level rises through the gap, the defect's charge goes from +2 to +1, then 0, then −1, then −2, then −4. (+2/+1) lies 1.07 eV above the valence-band top and 4.67 eV below the conduction-band bottom. (+1/0) lies 3.03 eV above the valence-band top and 2.72 eV below the conduction-band bottom. (0/−1) lies 3.41 eV above the valence-band top and 2.33 eV below the conduction-band bottom. (−1/−2) lies 3.96 eV above the valence-band top and 1.78 eV below the conduction-band bottom. (−2/−4) lies 5.05 eV above the valence-band top and 0.69 eV below the conduction-band bottom. It takes more than one electron at once, but there the charge −3 lies 0.04 eV higher, so near that a negative U isn't shown.", "At a charge of −4, one O atom nearby moves 2.0 Å, and then has 1 O at 1.49 Å, while one other O atom moves 1.2 Å away from the site. At a charge of −2, one O atom nearby moves 2.6 Å, into the empty site, and then has 2 O at 1.48 Å. At a charge of −1, with one unpaired electron and 97% of the atoms' spin on three O, one O atom nearby moves 2.2 Å, into the empty site, and then has 2 O at 1.37 Å. At a charge of 0, one O atom nearby moves 1.9 Å, into the empty site, and then has 2 O at 1.46 Å, while 2 other O atoms move 1.2 to 1.9 Å towards the site, and 4 atoms have between them formed 3 O–O bonds of 1.46 Å. At a charge of +1, with one unpaired electron and 98% of the atoms' spin on four O, one O atom nearby moves 2.1 Å, into the empty site, and then has 1 O at 1.29 Å, while 2 other O atoms move 1.2 to 1.7 Å, and 4 atoms have between them formed 2 O–O bonds of 1.29 Å.", "Formation energy, not settled: 4.37 eV with the Fermi level in mid-gap (0.42 eV at the valence-band top and −0.98 eV at the conduction-band bottom), under the conditions of growth that favour the defect most, with a chemical potential, counted from the element at 0 K, of −6.80 eV for Mo, in equilibrium with O₂ gas at 1000 K and 1 bar and solid Sr₃MoO₆ (structure by analogy). Under the conditions that favour it least, it costs 6.44 eV more. Where the energy is below zero, the defect would form until it had moved the Fermi level.", "At a charge of 0 the defect can capture a hole from the valence-band top, which frees 3.03 eV. Its luminescence isn't settled, since its levels aren't, so these numbers are only for information. The atoms then move, by 6.2 amu^½ Å in mass-weighted distance, and give 2.01 eV to phonons, so the emission peaks at 1.01 eV. Of that relaxation, 0.36 eV is the correction for the cell's size, mostly for the ions' polarisation beyond it. The motion and its forces are only those within the cell. By the forces that set off that motion, the phonons' mean energy is 43 meV, and so the Huang–Rhys factor is 46. That makes the band 0.69 eV wide at half its height in the cold, and 0.84 eV at 300 K. The two states' parabolas cross 0.13 eV up, which is the classical barrier to capture without light. Any error in HSE06's gap passes into these energies.", "At a charge of −2, −3, −4 and −6 at least one starting structure didn't settle, or rearranged the whole cell, and is left out. At a charge of −4 or above, the vacancy's holes can bond the anions around it in many ways. So further starting structures brought those anions together, or moved one towards the empty site. The most promising new structures, if any, were also relaxed in r²SCAN, and count where it finds them clearly lower. A still lower one isn't ruled out.", "These further numbers aren't settled. States at a charge of −2, −4 and −6 aren't counted, since the whole cell rearranged. If they are counted, then by r²SCAN's own states, at +2, +1, 0, −1, −2, −3, −4 and −6, (−1/−2) lies 2.09 eV below the conduction-band bottom, (−2/−4) lies 1.57 eV below the conduction-band bottom and (−4/−6) lies 0.58 eV below the conduction-band bottom.", "The remaining notes are on the crystal's structure and ground state.", "The crystal lies 53 meV per atom above another structure of this formula, one from the Materials Project in space group I4_1/a."], "on_the_method": {"known_error": "This sort of defect wasn't checked systematically, but donors' levels deeper than 0.1 eV were 0.4 eV from measured ones on average, and anion vacancies' 0.6 eV; formation energies were 0.5 eV off for Schottky and Frenkel pairs, nearly all in halides, and a like calculation of neutral oxygen vacancies was 0.8 eV off."}}, "run_times": {"this_property": ["Our DFT code, r²SCAN single point (24 atoms, 30 k-points): 12 s on 4 vCPUs (AMD EPYC).", "Our DFT code, HSE06 single point with band energies (24 atoms, 20 k-points, bands at 5 k-points): 2.6 min on 16 vCPUs (AMD EPYC).", "Our DFT code, r²SCAN single point with band energies (24 atoms, 48 k-points, bands at 4 k-points): 15 s on 4 vCPUs (AMD EPYC).", "Our DFT code, r²SCAN DFPT Γ-point phonons, permittivity and Born charges with their ground state (24 atoms, 30 k-points, further k-points of its own for the field's response): 71 s on 16 vCPUs (AMD EPYC).", "pydefect, finite-size charge corrections, 77 runs: 2 to 4 s each on 4 vCPUs, summing to 2.7 min.", "Its runs, timed or not, include those on the perfect crystal, and any on an element, but not those behind its hull of competing phases."]}}